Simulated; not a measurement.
{"formula": "CoIr3", "space_group": "Pmmn", "property": "band gap", "method": {"name": "HSE06, without phonons or spin–orbit coupling", "program": "dft", "known_error": "In our tests HSE06 closed several narrow gaps, of up to 0.3 eV, and an optical one of 0.75 eV. A zero can also be false where the real crystal has a lower symmetry."}, "notes": ["The remaining notes are on the crystal's structure and ground state.", "r²SCAN puts the magnetic metals Cr, Fe and Co too low in energy beside many of their compounds, so one that has been made can seem unstable, most of all where that element is among its competing phases.", "r²SCAN can give a metal moments that are too large, or that the real one lacks, and can choose the wrong order."], "caution": "The crystal's structure or ground state is in some doubt; see the notes after the results.", "structure": {"origin_choice": 2, "cell": {"a": 4.32, "b": 5.397, "c": 4.643}, "sites": [["Co", "2a", 0.25, 0.25, 0.1697], ["Ir", "2b", 0.25, 0.75, 0.161], ["Ir", "4e", 0.25, 0.5016, 0.669]], "relaxed_in": "r²SCAN", "starting_structure": "a calculated one from the Alexandria database"}, "values": {"band_gap_eV": 0.0}, "ground_state": {"method": "r²SCAN", "program": "dft", "energy_above_hull_meV_per_atom": 36, "band_gap_eV": 0.0, "band_gap_with_spin_orbit_eV": 0.0, "magnetic_order": "ferromagnetic"}, "notes_on_the_results": {"notes": ["Neither spin has a gap at the Fermi level in HSE06.", "The remaining notes are on the crystal's structure and ground state.", "Another structure of this formula, one built by analogy with a form of NiIr₃, in space group I4/mmm, lies 34 meV per atom below the crystal."]}, "run_times": {"this_property": ["HSE06 single point with band energies (8 atoms, 180 k-points, bands at 15 k-points, spin-polarised): 80 s on 16 vCPUs (AMD EPYC).", "HSE06 single point (8 atoms, 180 k-points, spin-polarised): 43 s on 16 vCPUs (AMD EPYC).", "Together these used 33 vCPU-minutes."]}}